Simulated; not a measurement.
{"formula": "BaCa6Mg6", "space_group": "Immm", "property": "relaxed structure and formation energy", "method": {"name": "r²SCAN", "program": "dft", "known_error": "On alloys and other crystals with few anions or none in our tests, it missed measured formation enthalpies by 0.05 eV per atom and volumes by 1.5% on average. Its competing phases and elements may have used any of our builds. Put on one zero, their energies agreed within 0.13 meV per atom in nine of ten, but about one magnetic run in fifty ended in another state."}, "notes": ["A learned potential took the relaxation's first steps, and DFT finished it. No distortion of lower symmetry was looked for, except any that an order of spins or orbitals brings, so the crystal may be unstable against one.", "The hull is built from a list of measured and predicted phases of these elements, in the same method. Most of those were relaxed by a learned potential and then loosely by DFT, which in a few left the potential's cell as it was.", "The states at the Fermi level are averaged over about 0.1 eV.", "A label such as Ca1 counts that element's sites, in the structure's order.", "The formation energy is relative to bcc Ba, fcc Ca and hcp Mg.", "Our list of phases has no other structure of this formula, so none was compared."], "values": {"formation_energy_eV_per_atom": -0.044, "energy_above_hull_meV_per_atom": 46, "cohesive_energy_eV_per_atom": 1.95, "band_gap_eV": 0.0, "states_at_fermi_level_per_eV_per_atom": 0.9, "unenhanced_sommerfeld_coefficient_mJ_per_K2_per_mol_of_atoms": 2.13, "density_g_per_cm3": 1.95, "volume_Å3_per_atom": 34.36, "magnetic_order": "none", "dimensions_of_bonding": 3, "is_polar": false, "nearest_neighbours_Å": {"Mg–Mg": 3.3, "Ca–Mg": 3.44, "Ca–Ca": 3.51, "Ba–Ca": 3.95}, "neighbours": {"Ba": "8 Ca (4 at 3.95, 2 at 4.00 and 2 at 4.03 Å) and 12 Mg (4 at 4.27 and 8 at 4.43 Å)", "Ca1": "7 Ca (1 at 3.51, 2 at 3.79 and 4 at 4.17 Å), 6 Mg (4 at 3.55 and 2 at 3.60 Å) and 1 Ba at 4.03 Å", "Ca2": "6 Mg (4 at 3.44 and 2 at 3.47 Å), 4 Ca (2 at 3.79 and 2 at 4.06 Å) and 2 Ba at 3.95 Å", "Ca3": "6 Mg (4 at 3.50 and 2 at 3.54 Å), 7 Ca (1 at 3.70, 2 at 4.06 and 4 at 4.17 Å) and 1 Ba at 4.00 Å", "Mg1": "4 Mg at 3.34 Å, 6 Ca (2 at 3.47, 2 at 3.54 and 2 at 3.60 Å) and 2 Ba at 4.27 Å [distorted icosahedron]", "Mg2": "4 Mg (2 at 3.30 and 2 at 3.34 Å), 6 Ca (2 at 3.44, 2 at 3.50 and 2 at 3.55 Å) and 2 Ba at 4.43 Å [icosahedron]"}, "lowest_mixture_of_other_formulas": [{"formula": "CaMg2", "space_group": "P6_3/mmc", "share_of_atoms": 0.692, "formation_energy_eV_per_atom": -0.131, "structure_is_from": "the Materials Project"}, {"formula": "Ca", "share_of_atoms": 0.231}, {"formula": "Ba", "share_of_atoms": 0.077}], "energy_above_that_mixture_meV_per_atom": 46}, "structure": {"cell": {"a": 6.596, "b": 11.567, "c": 11.707}, "sites": [["Ba", "2a", 0, 0, 0], ["Ca", "4g", 0, 0.3484, 0], ["Ca", "4h", 0, 0.3122, 0.5], ["Ca", "4i", 0, 0, 0.342], ["Mg", "4j", 0.5, 0, 0.2313], ["Mg", "8k", 0.25, 0.25, 0.25]], "relaxed_in": "r²SCAN", "before_relaxation": {"source": "a calculated one from the Alexandria database", "space_group": "Immm", "cell": {"a": 6.601, "b": 11.51, "c": 11.682}, "sites": [["Ba", "2a", 0, 0, 0], ["Ca", "4g", 0, 0.3479, 0], ["Ca", "4h", 0, 0.3112, 0.5], ["Ca", "4i", 0, 0, 0.3431], ["Mg", "4j", 0.5, 0, 0.2321], ["Mg", "8k", 0.25, 0.25, 0.25]]}}, "notes_on_the_results": {"notes": ["The relaxed crystal is itself among the listed phases, one from Alexandria.", "No moments survive from a start with parallel spins."]}, "run_times": {"relaxation_and_ground_state": ["The learned potential PET-MAD, first guess at the structure, which DFT may not use (13 atoms): 10 s on 4 vCPUs (Intel Xeon).", "r²SCAN single point, 4 runs (13 atoms): from 12 s (81 k-points, light settings) to 42 s (256 k-points) on 4 vCPUs, summing to 1.9 min.", "r²SCAN relaxation (13 atoms, 96 k-points, 4 steps): 27 s on 4 vCPUs (Intel Xeon 6975P-C).", "r²SCAN relaxation (13 atoms, 256 k-points, 4 steps): 12 s on 16 vCPUs (AMD EPYC).", "r²SCAN single point with band energies (13 atoms, 96 k-points, bands at 108 k-points): 12 s on 16 vCPUs (AMD EPYC).", "Together these used 16 vCPU-minutes."]}}